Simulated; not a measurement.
{"formula": "Pd2OCl2", "space_group": "I4_1/amd", "property": "surface energy and band edges", "of": {"face": "(0 0 1)", "terminations": ["Cl, with 2 Pd at 1.71 Å beneath it as cut", "Cl, with O at 0.48 Å and 2 Pd at 1.71 Å beneath it as cut"]}, "method": {"name": "r²SCAN on a slab", "program": "dft"}, "notes": ["The cut isn't flat, but goes round some atoms.", "The cut breaks 4.9 Pd–O (2.01 Å) bonds per nm², for the two new faces together.", "The slab's two sides differ, so its energy and stress are their means, and any pair of numbers is in the order of the terminations.", "The slab is bare and stoichiometric. A learned potential (PET-OMat) chose its cut."], "caution": "Some of these results are doubtful; see the notes after them.", "structure": {"origin_choice": 2, "cell": {"a": 6.368, "c": 9.879}, "sites": [["Pd", "8c", 0, 0, 0], ["O", "4a", 0, 0.75, 0.125], ["Cl", "8e", 0, 0.25, 0.1735]], "relaxed_in": "r²SCAN", "starting_structure": "a calculated one from the Materials Project", "slab": {"atoms": 50, "thickness_A": 24.7, "surface_cell": {"a": 6.37, "b": 6.37, "gamma": 90.0}}}, "values": {"mean_surface_energy_J_per_m2": null, "ionisation_energy_eV": null, "electron_affinity_eV": null}, "ground_state": {"method": "r²SCAN", "program": "dft", "energy_above_hull_meV_per_atom": 26, "magnetic_order": "none"}, "notes_on_the_results": {"notes": ["As cut, the slab has an electric field inside, from a polar cut or from charge that passes between its sides, and it wasn't relaxed. Another termination of this face needn't have one. Such a field tilts a slab's levels, and makes its energy depend on its thickness. So its figures are unreliable, and none is given as a value.", "The remaining notes are on the crystal's structure and ground state.", "In our tests on compounds of Rh, Ir, Pd, Pt or Au with oxygen or a halogen, so narrow a gap in r²SCAN was typically 45 to 65% narrower than HSE06's, which may itself be too wide."], "on_the_method": {"known_error": "None applies, since it gives no value."}}, "run_times": {"this_property": ["The learned potential PET-OMat, first guess at the structure, which DFT may not use (10 atoms): 8 s on 4 vCPUs (Intel Xeon).", "The learned potential PET-OMat, screening and relaxations of candidate slabs, 4 runs (at most 128 atoms): from 81 s (1 face) to 9.2 min (12 faces) on 16 vCPUs, summing to 15 min.", "r²SCAN relaxation in a fixed cell, 8 runs (cell with vacuum): from 22 s (30 atoms, 9 k-points, 5 steps) to 2.3 min (80 atoms, 8 k-points, 6 steps) on 16 vCPUs (Intel Xeon), summing to 9.3 min.", "r²SCAN single point, 14 runs: from 17 s (60 atoms, 6 k-points, cell with vacuum) to 1.8 min (60 atoms, 20 k-points, cell with vacuum) on 16 vCPUs, summing to 12 min.", "r²SCAN single point, 8 runs: from 14 s (10 atoms, 80 k-points) to 83 s (40 atoms, 6 k-points, cell with vacuum) on 4 vCPUs (Intel Xeon), summing to 5.0 min.", "r²SCAN single point with band energies, 4 runs (cell with vacuum): from 78 s (40 atoms, 25 k-points, bands at 13 k-points) to 3.5 min (80 atoms, 15 k-points, bands at 17 k-points) on 16 vCPUs (Intel Xeon), summing to 7.9 min.", "r²SCAN single point with band energies (10 atoms, 75 k-points, bands at 1 k-point): 10 s on 4 vCPUs (Intel Xeon).", "HSE06 single point with band energies (10 atoms, 75 k-points, bands at 4 k-points): 30 s on 16 vCPUs (Intel Xeon).", "HSE06 single point, 4 runs (cell with vacuum): from 73 s (30 atoms, 9 k-points) to 6.2 min (60 atoms, 6 k-points) on 16 vCPUs (Intel Xeon), summing to 11 min.", "Together these used 15 vCPU-hours.", "These runs were for 5 cuts of its faces together."]}}